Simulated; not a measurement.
{"formula": "Y11Ni4In9", "space_group": "Cmmm", "property": "surface energy and work function", "of": {"face": "(1 0 0)", "termination": "half a plane of Y, with Y at 0.93 Å beneath it as cut"}, "method": {"name": "r²SCAN on a slab", "program": "dft", "known_error": "In our r²SCAN tests, work functions were 0.2 eV too low on average and up to 0.7 (37 faces of 16 crystals), and five elements' mean surface energies within 21% of measurement; compounds' are untested."}, "notes": ["The surface stress is rough: in our test on one face of a metal, it went from 0.8 to 1.9 N/m with the mesh and the thickness.", "The cut leaves half of one plane on each side, and a face that ends in a whole plane can have very different values.", "The cut breaks 30.5 Y–In (3.13 to 3.44 Å), 7.6 Y–Y (3.52 to 3.57 Å) and 5.1 Ni–In (2.94 Å) bonds per nm², for the two new faces together.", "The slab is bare and stoichiometric. A learned potential (PET-OMat) chose its cut and starting positions, from which r²SCAN relaxed it. A reconstruction may have been missed, and no other thickness was tried."], "caution": "Some of these results are doubtful; see the notes after them.", "values": {"surface_energy_J_per_m2": 1.25, "work_function_eV": 3.0, "tensile_surface_stress_averaged_over_directions_N_per_m": 0.3, "outer_atoms_move_out_from_slab_middle_A": {"Y": -0.16}}, "structure": {"cell": {"a": 14.408, "b": 21.645, "c": 3.638}, "sites": [["Y", "2a", 0, 0, 0], ["Y", "4g", 0.3124, 0, 0], ["Y", "4i", 0, 0.1611, 0], ["Y", "4i", 0, 0.3746, 0], ["Y", "8p", 0.2477, 0.1686, 0], ["Ni", "8q", 0.1522, 0.3987, 0.5], ["In", "2c", 0.5, 0, 0.5], ["In", "8q", 0.1044, 0.2642, 0.5], ["In", "8q", 0.149, 0.0707, 0.5]], "relaxed_in": "r²SCAN", "starting_structure": "a calculated one from the Materials Project", "slab": {"atoms": 48, "thickness_A": 14.4, "surface_cell": {"a": 3.64, "b": 21.64, "gamma": 90.0}}}, "ground_state": {"method": "r²SCAN", "program": "dft", "energy_above_hull_meV_per_atom": 0, "magnetic_order": "none"}, "notes_on_the_results": {"notes": ["The slab loses the crystal's weak moments, of up to 0.05 μB, so its energy is counted from the crystal without them. A run can lose moments even where they would lower its energy, so a slab with moments may be lower.", "Another cut of this face gives 1.27 J/m²."]}, "run_times": {"this_property": ["The learned potential PET-OMat, first guess at the structure, which DFT may not use (24 atoms): 12 s on 4 vCPUs (AMD EPYC).", "The learned potential PET-OMat, screening and relaxations of candidate slabs, 3 runs (at most 96 atoms): from 60 s (1 face) to 3.4 min (11 faces) on 16 vCPUs (AMD EPYC), summing to 5.6 min.", "r²SCAN relaxation in a fixed cell, 7 runs (spin-polarised, cell with vacuum, 5 steps): from 96 s (24 atoms, 30 k-points) to 13 min (48 atoms, 20 k-points) on 16 vCPUs, summing to 35 min.", "r²SCAN relaxation in a fixed cell (24 atoms, 30 k-points, spin-polarised, cell with vacuum, 4 steps): 13 min on 4 vCPUs (Intel Xeon 6975P-C).", "r²SCAN single point, 4 runs (24 atoms): from 2.8 min (405 k-points) to 16 min (75 k-points, spin-polarised, cell with vacuum) on 4 vCPUs, summing to 42 min.", "r²SCAN single point, 9 runs (spin-polarised): from 95 s (24 atoms, 60 k-points, cell with vacuum) to 22 min (48 atoms, 30 k-points, cell with vacuum) on 16 vCPUs, summing to 62 min.", "Together these used 31 vCPU-hours.", "These runs were for 7 cuts of its faces together."]}}